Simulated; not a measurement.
{"formula": "HfWCr4", "space_group": "F-43m", "property": "optical response and colour of a metal", "method": {"name": "r²SCAN", "program": "dft", "known_error": "In our tests on 21 metals, its reflectance near 633 nm missed the measured one by 4 percentage points in the median, but by 19 to 28 in copper, TiN and AuAl₂, and in an earlier test by 38 in VN."}, "notes": ["The spectrum is that of independent particles, without local fields or spin–orbit coupling. The free electrons' damping isn't calculated, but taken as 0.1 eV. The transitions between bands are smeared by 0.1 eV, and their lifetimes, which would smooth peaks and dips, are left out.", "A reflectance is a flat surface's at normal incidence, and the colour is that of its mirror reflection in daylight. They and ε are means over polarisations. The film is free-standing and has that mean ε, and the sunlight is AM1.5G. The sphere is far smaller than the wavelength, and a value for a range is a mean over photon energy.", "The lowest plasmon is taken as the first energy at which ε₁ rises through zero with an ε₂ under 2, or under 5 if that zero is sharp. The strongest peak of energy loss can lie far higher. Over 8 eV ε₁ often grazes zero, so the plasmon can be many eV wide, and another zero could have counted. Its energy hasn't been tested against measurement.", "The remaining notes are on the crystal's structure and ground state.", "r²SCAN puts the magnetic metals Cr, Fe and Co too low in energy beside many of their compounds, so one that has been made can seem unstable, most of all where that element is among its competing phases."], "values": {"unscreened_plasma_energy_of_free_electrons_eV": 4.11, "lowest_plasmon_eV": 21.77, "interband_onset_eV": null, "reflectance_percent": {"450 nm": 63, "550 nm": 66, "633 nm": 65, "650 nm": 65}, "permittivity_at_633_nm": {"ε1": 9.7, "ε2": 50}, "interband_ε2": {"0.5 eV": 51, "0.75 eV": 30, "1 eV": 24, "1.25 eV": 28, "1.5 eV": 38, "2 eV": 48, "3 eV": 23, "5 eV": 10}, "colour_CIELAB": {"L*": 85, "a*": -1, "b*": 1, "C*": 2}, "sunlight_absorbed_by_an_opaque_piece_percent": 38, "daylight_through_a_10_nm_film_percent": 8, "absorption_of_a_small_sphere_in_water_um2_per_um3": {"400 to 700 nm": 7.7, "700 to 1350 nm": 2.5}, "mean_interband_ε2_from_800_to_2500_nm": 32}, "structure": {"cell": {"a": 6.903}, "sites": [["Hf", "4a", 0, 0, 0], ["W", "4c", 0.25, 0.25, 0.25], ["Cr", "16e", 0.6244, 0.6244, 0.6244]], "relaxed_in": "r²SCAN", "starting_structure": "a calculated one from the Alexandria database"}, "ground_state": {"method": "r²SCAN", "program": "dft", "energy_above_hull_meV_per_atom": 213, "magnetic_order": "none"}, "notes_on_the_results": {"notes": ["The mean ε₁ first rises through zero at 0.77 eV, but with an ε₂ of 32 that is too damped to count as a plasmon. The lowest zero that is sharp, or has little loss, is the plasmon at 21.77 eV.", "Up to 8 eV, the mean ε₂ of the transitions between bands has local peaks of 51 at 1.9 eV and 9.2 at 5.7 eV. It is already over 1 at 0.3 eV, the lowest energy that is looked at, so no onset is given. A clear window, in which it stays under 1 just above the plasmon, is looked for only where the plasmon lies under 5 eV.", "The absorption of a small sphere of it in water has no strong, clear peak between 0.5 and 5 eV, but rises to 47 μm² per μm³ by 5 eV. The sphere's plasmon needs ε₁ near −3.5 and a small ε₂."]}, "run_times": {"this_property": ["r²SCAN single point with independent-particle optics (6 atoms, 9×9×9 k-mesh, 106 bands, k·p interpolation between the k-points): 51 s on 4 vCPUs (AMD EPYC)."]}}